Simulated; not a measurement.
{"formula": "Ca2Cu3AuSn4", "space_group": "P-4m2", "property": "orbital make-up of the electronic states", "method": {"name": "r²SCAN, with Löwdin's projections of the states", "program": "our DFT code", "known_error": "In our tests on 61 crystals, our DFT code and VASP agreed within 0.05 eV on a centre and 1 point on a share nine times in ten, but another choice of orbitals often changes a share by 10 to 60% of itself, and typically moves a centre by 0.1 eV, or by 0.3 for an early metal's d and 0.7 for a metal's p."}, "notes": ["Our DFT code projects the states on free atoms' orbitals, made orthogonal by Löwdin's method, and our own script averages over energy, so counts and shares are approximate.", "A shell's centre is the mean energy of the middle 80% of its filled states, over all its element's atoms, and its marks are the means around their 10% and 90% points. Its count includes its share of the bonds, so a formally empty shell has one too.", "Energies are from the Fermi level, and states are counted down to −12 eV, or −17 for Sn 5s and Sn 5p. A shell may have gaps between its marks, so its centre is a mean and needn't be a level. Weight in a distant band can pull a mark far out, and the centre too.", "Densities of states are of both spins, and are converged to about 5%, except beside narrow peaks and in dips. Those at the Fermi level are averaged over about 0.1 eV, so beside a steep edge they take in its tail.", "The rest of the states lies in shells that aren't named, such as most elements' outer s, or in no orbital, as between the atoms. Most metals' empty p shells aren't projected on, so their neighbours' counts and shares take in part of that weight.", "The empty d shell of Ca is projected on for the shares, and not for the counts.", "The d shell of Ca is wide enough to take in part of the neighbours' states, so its weight at the Fermi level can be too high.", "These states are calculated without spin–orbit coupling, which would split Au 5d and Sn 5p.", "The remaining notes are on the crystal's structure and ground state.", "r²SCAN puts grey tin, the reference for Sn, about 0.1 eV per atom too far below white tin, the metal (against the real difference in Mehl et al., arXiv:2010.07168). So a metal's formation energy can be about 0.1 eV too high for each Sn atom, as our fit to measured intermetallics also finds, with a wide scatter. That changes its energy above the hull only where elemental Sn is a competing phase."], "values": {"filled_shells": {"Cu 3d": {"electrons_per_atom": 9.8, "centre_eV": -3.28, "lower_mark_eV": -4.0, "upper_mark_eV": -2.4}, "Au 5d": {"electrons_per_atom": 9.7, "centre_eV": -5.18, "lower_mark_eV": -6.0, "upper_mark_eV": -3.5}, "Sn 5s": {"electrons_per_atom": 1.6, "centre_eV": -7.52, "lower_mark_eV": -9.8, "upper_mark_eV": -2.2}, "Sn 5p": {"electrons_per_atom": 3.3, "centre_eV": -2.92, "lower_mark_eV": -6.3, "upper_mark_eV": -0.5}}, "states_at_the_fermi_level_per_eV_per_atom": 0.35, "mean_states_per_eV_per_atom_in_ranges_from_the_fermi_level": {"−1.5 to 0 eV": 0.44, "−0.3 to 0 eV": 0.39, "0 to 0.3 eV": 0.35, "0 to 1.5 eV": 0.28}, "shares_at_the_fermi_level_percent": {"Sn 5p": 53, "Ca 3d": 16, "Cu 3d": 9, "Sn 5s": 8, "Au 5d": 3, "the rest": 11}, "states_at_the_fermi_level_per_eV_per_atom_of_its_element": {"Ca 3d": 0.28, "Cu 3d": 0.1, "Au 5d": 0.12, "Sn 5s": 0.066, "Sn 5p": 0.46}}, "structure": {"cell": {"a": 4.475, "c": 10.877}, "sites": [["Ca", "2g", 0, 0.5, 0.2394], ["Cu", "1a", 0, 0, 0], ["Cu", "2g", 0, 0.5, 0.6318], ["Au", "1b", 0.5, 0.5, 0], ["Sn", "1c", 0.5, 0.5, 0.5], ["Sn", "1d", 0, 0, 0.5], ["Sn", "2g", 0, 0.5, 0.8628]], "relaxed_in": "r²SCAN", "starting_structure": "a calculated one from the Alexandria database"}, "ground_state": {"method": "r²SCAN", "program": "our DFT code", "energy_above_hull_meV_per_atom": 59, "magnetic_order": "none"}, "notes_on_the_results": {"notes": ["Within 1.5 eV of the Fermi level the density of states, per eV and atom and averaged over about 0.1 eV, is highest (0.50) at −1.15 eV. Within 1.5 eV of the Fermi level it is lowest (0.16) at +1.20 eV."]}, "run_times": {"this_property": ["Our DFT code, r²SCAN single point with density of states, 2 runs (10 atoms, 256 k-points, 1,350-point k-mesh for the density of states): 34 to 41 s each on 16 vCPUs (AMD EPYC).", "Of these, the runs added for the analysis of the shells (methods run: r²SCAN) used 9.1 vCPU-minutes.", "Of these, the runs added for the analysis of the Fermi level (methods run: r²SCAN) used 11 vCPU-minutes.", "A calculation may also rest on runs that weren't added for it."]}}